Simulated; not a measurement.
{"formula": "ZnNi9O10", "space_group": "P-1", "property": "Bader charges", "method": {"name": "r²SCAN+U (U = 2.4 eV on Ni), with Bader's analysis of the density", "program": "our DFT code", "known_error": "In our tests on over 100 crystals, our DFT code's and VASP's mean charges of an element differed by 0.01 e in the median, and by about 0.3 e at most, in perchlorates, where our DFT code's match a calculation with all the electrons."}, "notes": ["A Bader charge is not an oxidation state: in a salt it's usually smaller, and in an alloy it also counts how the atoms share the space.", "Our own script averages the atoms' charges, and gives any maximum of the density on a bond between two like atoms of a non-metal or metalloid to those atoms.", "The remaining notes are on the crystal's structure and ground state.", "In our tests on oxides of divalent Mn or Ni, the gap in r²SCAN with a U was mostly too narrow, by up to 1.8 eV.", "r²SCAN+U can choose the wrong magnetic order, or give one to a crystal that really has none."], "structure": {"cell": {"a": 5.137, "b": 5.924, "c": 6.625, "alpha": 102.82, "beta": 97.42, "gamma": 106.81}, "sites": [["Zn", "1a", 0, 0, 0], ["Ni", "1c", 0, 0.5, 0], ["Ni", "2i", 0.2002, 0.4004, 0.4005], ["Ni", "2i", 0.2008, 0.8998, 0.3998], ["Ni", "2i", 0.3988, 0.3, 0.7992], ["Ni", "2i", 0.3998, 0.7996, 0.7998], ["O", "2i", 0.0995, 0.4504, 0.7002], ["O", "2i", 0.1006, 0.9493, 0.6976], ["O", "2i", 0.3017, 0.3524, 0.101], ["O", "2i", 0.3025, 0.849, 0.1009], ["O", "2i", 0.5002, 0.7497, 0.5009]], "relaxed_in": "r²SCAN+U (U = 2.4 eV on Ni)", "starting_structure": "a calculated one from the Materials Project"}, "values": {"mean_charges_e": {"Zn": 1.35, "Ni": 1.29, "O": -1.3}, "mean_basin_volumes_Å3": {"Zn": 8.1, "Ni": 8.4, "O": 10.1}}, "ground_state": {"method": "r²SCAN+U", "program": "our DFT code", "energy_above_hull_meV_per_atom": 13, "magnetic_order": "ferrimagnetic"}, "run_times": {"this_property": ["Our DFT code, r²SCAN+U single point with Bader charges (20 atoms, 240 k-points, spin-polarised): 1.9 min on 16 vCPUs (AMD EPYC)."]}}